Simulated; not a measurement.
{"formula": "TiTaGaC", "space_group": "P6_3mc", "property": "relaxed structure and formation energy", "method": {"name": "r²SCAN", "program": "dft", "known_error": "On alloys and other crystals with few anions or none in our tests, it missed measured formation enthalpies by 0.05 eV per atom and volumes by 1.5% on average. Its competing phases and elements may have used any of our builds. Put on one zero, their energies agreed within 0.13 meV per atom in nine of ten, but about one magnetic run in fifty ended in another state."}, "notes": ["A learned potential took the relaxation's first steps, and DFT finished it. No distortion of lower symmetry was looked for, except any that an order of spins or orbitals brings, so the crystal may be unstable against one.", "The values with spin–orbit coupling rest on a further run, with no atom moved. All the others leave it out.", "The hull is built from a list of measured and predicted phases of these elements, in the same method. Most of those were relaxed by a learned potential and then loosely by DFT, which in a few left the potential's cell as it was.", "In our tests the cohesive energies of 22 transition metals missed by 0.4 eV per atom on average, and a compound carries its elements' errors in proportion.", "The states at the Fermi level are averaged over about 0.1 eV.", "The formation energy is relative to ω-Ti (lower in r²SCAN than its usual form), bcc Ta, α-Ga and graphite.", "Our list of phases has no other structure of this formula, so none was compared."], "structure": {"cell": {"a": 3.077, "c": 13.481}, "sites": [["Ti", "2b", "1/3", "2/3", 0], ["Ta", "2b", "1/3", "2/3", 0.3222], ["Ga", "2b", "1/3", "2/3", 0.6591], ["C", "2a", 0, 0, 0.4156]], "relaxed_in": "r²SCAN", "before_relaxation": {"source": "a calculated one from the Open Quantum Materials Database", "space_group": "P6_3mc", "cell": {"a": 3.091, "c": 13.569}, "sites": [["Ti", "2b", "1/3", "2/3", 0], ["Ta", "2b", "1/3", "2/3", 0.3229], ["Ga", "2b", "1/3", "2/3", 0.659], ["C", "2a", 0, 0, 0.4153]]}}, "values": {"formation_energy_eV_per_atom": -0.765, "energy_above_hull_meV_per_atom": 0, "cohesive_energy_eV_per_atom": 6.54, "band_gap_eV": 0.0, "states_at_fermi_level_per_eV_per_atom": 0.27, "unenhanced_sommerfeld_coefficient_mJ_per_K2_per_mol_of_atoms": 0.65, "density_g_per_cm3": 9.33, "volume_Å3_per_atom": 13.82, "magnetic_order": "none", "formation_energy_with_spin_orbit_eV_per_atom": -0.766, "band_gap_with_spin_orbit_eV": 0.0, "states_at_fermi_level_with_spin_orbit_per_eV_per_atom": 0.28, "dimensions_of_bonding": 3, "is_polar": true, "nearest_neighbours_Å": {"Ti–C": 2.11, "Ta–C": 2.18, "Ti–Ga": 2.79}, "neighbours": {"Ti": "3 C at 2.11 Å, 3 Ga at 2.79 Å, 3 Ta at 2.98 Å and 6 Ti at 3.08 Å", "Ta": "3 C at 2.18 Å, 3 Ga at 2.83 Å, 3 Ti at 2.98 Å and 6 Ta at 3.08 Å", "Ga": "3 Ti at 2.79 Å, 3 Ta at 2.83 Å and 6 Ga at 3.08 Å [anticuboctahedron]", "C": "3 Ti at 2.11 Å and 3 Ta at 2.18 Å [CTi₃Ta₃ octahedron]"}, "lowest_mixture_of_other_formulas": [{"formula": "Ti4Ta2Ga3C3", "space_group": "C2/c", "share_of_atoms": 0.5, "formation_energy_eV_per_atom": -0.799, "structure_is_from": "OQMD"}, {"formula": "Ti2Ta4Ga3C3", "space_group": "C2/c", "share_of_atoms": 0.5, "formation_energy_eV_per_atom": -0.711, "structure_is_from": "OQMD"}], "energy_above_that_mixture_meV_per_atom": -10}, "notes_on_the_results": {"notes": ["Through its 3 C, Ti shares edges with 3 Ta, and corners with 6 Ti (Ti–C–Ti 94°) and 3 Ta. Through its 3 C, Ta shares edges with 3 Ti, and corners with 3 Ti and 6 Ta (Ta–C–Ta 90°). That count leaves out Ga.", "The relaxed crystal is itself among the listed phases, one from OQMD.", "No lower state came from starting with parallel spins.", "Its electrons could fill whole bands, but these overlap the next by at least 1.04 eV."]}, "run_times": {"relaxation_and_ground_state": ["The learned potential PET-MAD, first guess at the structure, which DFT may not use (8 atoms): 13 s on 4 vCPUs (Intel Xeon).", "r²SCAN single point, 5 runs (8 atoms): from 8 s (432 k-points, light settings) to 16 s (1,024 k-points) on 4 vCPUs (AMD EPYC), summing to 61 s.", "r²SCAN relaxation (8 atoms, 432 k-points, 6 steps): 19 s on 4 vCPUs (AMD EPYC).", "r²SCAN relaxation (8 atoms, 1,024 k-points, 5 steps): 11 s on 16 vCPUs (AMD EPYC).", "r²SCAN single point with band energies (8 atoms, 507 k-points, bands at 164 k-points): 21 s on 4 vCPUs (AMD EPYC).", "r²SCAN single point with density of states (8 atoms, 300 k-points, 2,400-point k-mesh for the density of states): 17 s on 4 vCPUs (AMD EPYC).", "r²SCAN+SOC single point with density of states (8 atoms, 300 k-points, 2,400-point k-mesh for the density of states): 18 s on 16 vCPUs (AMD EPYC).", "Together these used 16 vCPU-minutes."]}}